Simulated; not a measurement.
{"formula": "Ti2AlN", "space_group": "P6_3/mmc", "property": "the elastic constants, and the bulk, shear and Young's moduli", "method": {"name": "small strains, starting from the crystal as relaxed in revPBE+D3", "program": "our DFT code", "run_in": "revPBE+D3", "as_run": ["Our DFT code strained the relaxed crystal, in revPBE+D3."], "in_general": "The cell is strained slightly along each independent direction, its atoms are relaxed, and the elastic constants are read from the stresses, in the ground state's own method and magnetic order. The moduli are Hill's means for a dense polycrystal at 0 K. They say how a perfect crystal gives at first, and nothing of when it yields or breaks. Our DFT code, VASP or ABINIT gives the forces and stresses, and our own scripts fit the constants to them. Outside our DFT code they also relax the atoms, and they correct VASP's stress for its cutoff."}, "notes": ["Our DFT code strained the relaxed crystal, in revPBE+D3."], "values": {"bulk_modulus_in_GPa": 175, "shear_modulus_in_GPa": 136, "Young's_modulus_in_GPa": 325}, "structure": {"cell": {"a": 2.936, "c": 13.412}, "sites": [["Ti", "4f", "1/3", "2/3", 0.5869], ["Al", "2c", "1/3", "2/3", 0.25], ["N", "2a", 0, 0, 0]], "relaxed_in": "revPBE+D3", "starting_structure": "a calculated one from the Materials Project"}, "notes_on_the_results": {"notes": ["Elastic constants in GPa (atoms relaxed under strains of about 2%, x along a and y in the plane of a and b): C₁₁ = 348, C₁₂ = 75.9, C₁₃ = 99.8, C₃₃ = 327, C₄₄ = 150.", "A polycrystal, by Hill's mean: bulk modulus 175 GPa, shear modulus 136 GPa, Young's modulus 325 GPa, Poisson's ratio 0.19."]}, "run_times": {"this_calculation": ["Our DFT code, revPBE+D3 relaxation in a fixed cell for the elastic constants, 4 runs (8 atoms, 2,645 k-points): from 5 s (3 steps) to 55 s (5 steps) on 16 vCPUs, summing to 2.0 min."]}}